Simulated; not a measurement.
{"formula": "Ag3CuS2", "space_group": "P1", "property": "Bader charges", "method": {"name": "r²SCAN, with Bader's analysis of the density", "program": "our DFT code", "known_error": "In our tests on over 100 crystals, our DFT code's and VASP's mean charges of an element differed by 0.01 e in the median, and by about 0.3 e at most, in perchlorates, where our DFT code's match a calculation with all the electrons."}, "notes": ["Sites are numbered by element in the order of the structure's list, and are given only where an element's atoms differ by 0.05 e or more.", "A Bader charge is not an oxidation state: in a salt it's usually smaller, and in an alloy it also counts how the atoms share the space.", "Our own script averages the atoms' charges, and gives any maximum of the density on a bond between two like atoms of a non-metal or metalloid to those atoms.", "The remaining notes are on the crystal's structure and ground state.", "r²SCAN puts Cu's and Ag's filled d levels too high, so such a compound's gap is typically 0.6 to 1.1 eV too narrow, and can close."], "caution": "The crystal's structure or ground state is in some doubt; see the notes after the results.", "values": {"mean_charges_e": {"Ag": 0.36, "Cu": 0.39, "S": -0.73}, "charges_of_unlike_sites_e": {"Ag1": 0.29, "Ag2": 0.38, "Ag3": 0.4}, "mean_basin_volumes_Å3": {"Ag": 21.3, "Cu": 16.6, "S": 22.4}}, "structure": {"cell": {"a": 4.632, "b": 4.534, "c": 6.257, "alpha": 82.75, "beta": 88.94, "gamma": 74.17}, "sites": [["Ag", "1a", 0, 0, 0], ["Ag", "1a", 0.2125, 0.4953, 0.3702], ["Ag", "1a", 0.6902, 0.9573, 0.601], ["Cu", "1a", 0.5196, 0.5183, 0.9862], ["S", "1a", 0.2636, 0.753, 0.7049], ["S", "1a", 0.7805, 0.3172, 0.2732]], "relaxed_in": "r²SCAN", "starting_structure": "a calculated one from the Alexandria database"}, "ground_state": {"method": "r²SCAN", "program": "our DFT code", "energy_above_hull_meV_per_atom": 32, "magnetic_order": "none"}, "notes_on_the_results": {"notes": ["The remaining notes are on the crystal's structure and ground state.", "Another structure of this formula, one from the Materials Project in space group I4_1/a, lies 20 meV per atom below the crystal."]}, "run_times": {"this_property": ["Our DFT code, r²SCAN single point with Bader charges (6 atoms, 320 k-points): 46 s on 4 vCPUs (AMD EPYC)."]}}